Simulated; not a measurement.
{"formula": "MgPt3O6", "space_group": "Cmmm", "property": "Seebeck coefficient against doping and temperature", "of": {"carriers": "electrons"}, "method": {"name": "Boltzmann equation at a constant relaxation time, on r²SCAN's bands with spin–orbit coupling", "program": "The DFT code and BoltzTraP2 26.3.1", "known_error": "In our tests on 18 doped crystals with gaps under 1 eV in r²SCAN, it missed 76 measured coefficients by 24 μV/K in the median, and nine in ten by under 100."}, "notes": ["BoltzTraP2 interpolated the bands from 491 k-points that symmetry leaves distinct, and misses further points near the edges by about 1 meV.", "The undoped values hang on the gap, and the coefficient above all on the assumption that electrons and holes have the same relaxation time. At 300 K they hold only for a perfect crystal, since a real one's defects can outnumber so few carriers.", "Each mass is that of one parabolic band with as many electrons and the same conductivity or Seebeck coefficient. Those are of the electrons alone, and count the undoped crystal's own among them.", "While one sign of carrier conducts, the coefficient depends on how the relaxation time changes with energy, and not on its length. The second set of values has scattering in proportion to the density of states, which in doped crystals missed measurements by more, nearly always falling short, and sometimes had the wrong sign.", "Doping only moves the Fermi level in the static crystal's bands, which is crude at 10²¹ per cm³. Phonon drag and polarons are left out, and whether the crystal can be so doped or so heated isn't calculated."], "caution": "Some of these results are doubtful; see the notes after them.", "values": {"net_doping_per_cm3": [1e+18, 1e+19, 1e+20, 1e+21], "seebeck_coefficient_microvolt_per_K": {"300 K": [-724, -530, -334, -149], "600 K": [309, 38, -381, -205], "900 K": [229, 210, -42, -230]}, "seebeck_coefficient_with_scattering_by_density_of_states_microvolt_per_K": {"300 K": [-678, -487, -293, -126], "600 K": [495, 349, -333, -206], "900 K": [378, 375, 252, -207]}, "seebeck_coefficient_by_axis_microvolt_per_K": {"a": {"300 K": [-698, -500, -303, -118], "600 K": [-573, -535, -368, -173], "900 K": [-454, -449, -390, -213]}, "b": {"300 K": [-724, -525, -327, -133], "600 K": [-576, -549, -386, -190], "900 K": [-455, -451, -400, -222]}, "c": {"300 K": [-739, -551, -355, -170], "600 K": [402, 196, -383, -222], "900 K": [285, 274, 62, -237]}}, "conductivity_over_relaxation_time_1e18_per_ohm_m_s": {"300 K": [0.0087, 0.087, 0.87, 8.8], "600 K": [0.29, 0.24, 0.88, 8.6], "900 K": [2.2, 2.1, 1.8, 8.6]}, "conductivity_over_relaxation_time_by_axis_1e18_per_ohm_m_s": {"a": {"300 K": [0.0074, 0.073, 0.72, 6.2], "600 K": [0.04, 0.074, 0.55, 5.0], "900 K": [0.24, 0.26, 0.57, 4.4]}, "b": {"300 K": [0.0064, 0.064, 0.65, 6.3], "600 K": [0.043, 0.078, 0.58, 5.6], "900 K": [0.27, 0.3, 0.64, 5.2]}, "c": {"300 K": [0.012, 0.12, 1.2, 14], "600 K": [0.79, 0.56, 1.5, 15], "900 K": [6.2, 5.8, 4.1, 16]}}, "undoped_seebeck_coefficient_microvolt_per_K": {"300 K": 623, "600 K": 332, "900 K": 231}, "undoped_seebeck_coefficient_with_scattering_by_density_of_states_microvolt_per_K": {"300 K": 793, "600 K": 503, "900 K": 378}, "undoped_seebeck_coefficient_by_axis_microvolt_per_K": {"a": {"300 K": -953, "600 K": -577, "900 K": -455}, "b": {"300 K": -922, "600 K": -576, "900 K": -455}, "c": {"300 K": 805, "600 K": 417, "900 K": 286}}, "undoped_conductivity_over_relaxation_time_1e18_per_ohm_m_s": {"300 K": 0.0011, "600 K": 0.3, "900 K": 2.3}, "undoped_conductivity_over_relaxation_time_by_axis_1e18_per_ohm_m_s": {"a": {"300 K": 0.00017, "600 K": 0.037, "900 K": 0.24}, "b": {"300 K": 0.00016, "600 K": 0.04, "900 K": 0.27}, "c": {"300 K": 0.0028, "600 K": 0.83, "900 K": 6.3}}, "undoped_carriers_of_each_sign_per_cm3": {"300 K": 2.2e+16, "600 K": 6.5e+18, "900 K": 4.9e+19}, "fermi_level_above_the_conduction_band_bottom_eV": {"300 K": [-0.15, -0.09, -0.03, 0.05], "600 K": [-0.26, -0.22, -0.12, 0.02], "900 K": [-0.28, -0.27, -0.21, -0.02]}, "conductivity_mass_in_electron_masses": {"300 K": [3.2, 3.2, 3.2, 3.2], "600 K": [3.3, 3.3, 3.3, 3.3], "900 K": [3.3, 3.3, 3.3, 3.3]}, "seebeck_mass_in_electron_masses": {"300 K": [6.2, 6.2, 6.2, 6.1], "600 K": [5.3, 5.3, 5.3, 5.0], "900 K": [4.6, 4.6, 4.6, 4.4]}, "highest_power_factor_over_relaxation_time_1e10_W_per_m_K2_s": {"300 K": 20, "600 K": 36, "900 K": 45}, "doping_at_that_power_factor_per_cm3": {"300 K": 1e+21, "600 K": 1e+21, "900 K": 1e+21}, "seebeck_coefficient_at_that_power_factor_microvolt_per_K": {"300 K": -149, "600 K": -205, "900 K": -230}, "gap_of_these_bands_eV": 0.5}, "structure": {"cell": {"a": 7.095, "b": 9.909, "c": 3.187}, "sites": [["Mg", "2a", 0, 0, 0], ["Pt", "2b", 0.5, 0, 0], ["Pt", "4f", 0.25, 0.25, 0.5], ["O", "4j", 0, 0.1482, 0.5], ["O", "8p", 0.2129, 0.3727, 0]], "relaxed_in": "r²SCAN", "starting_structure": "a calculated one from the Materials Project"}, "ground_state": {"method": "r²SCAN", "program": "dft", "energy_above_hull_meV_per_atom": 0, "magnetic_order": "none"}, "notes_on_the_results": {"notes": ["The undoped crystal's own electrons and holes change the coefficient by 10 μV/K or more up to 10²⁰ per cm³ at 600 K and up to 10²⁰ at 900 K, and the second set's often at heavier doping and lower temperature too. Those values, of which some even have their sign reversed, hang on the gap, and on giving electrons and holes the same relaxation time. r²SCAN usually makes a gap too narrow. HSE06 gives these bands a gap of 1.21 eV.", "The bands have a gap of 0.50 eV, against a gap of 0.54 eV without spin–orbit coupling.", "Within 0.3 eV of their bottom, the conduction bands have minima at the zone-boundary point k = (0, 1, 0.5) (one valley), at a point near k = (0, 1, 0.4) (2 valleys, 0.22 eV higher) and at the zone-boundary point k = (0, 0, 0.5) (one valley, 0.25 eV higher). Here k is in the reciprocal axes of the conventional cell. Valleys with a barrier of under 15 meV between them count as one.", "The values without an axis are for grains of all orientations side by side. It can conduct under 5% as well along a and along b as it does at best, so the coefficient there is of little use, and a few carriers of the other sign can set it.", "The highest power factor is sought among the dopings of 10¹⁷ to 10²¹ per cm³ that give the coefficient the carriers' own sign, and leave the Fermi level within 0.5 eV of the gap. At 300, 600 and 900 K it is still rising at one of those limits.", "The remaining notes are on the crystal's structure and ground state.", "In our tests on compounds of Rh, Ir, Pd, Pt or Au with oxygen or a halogen, so narrow a gap in r²SCAN was typically 45 to 65% narrower than HSE06's, which may itself be too wide."]}, "run_times": {"this_property": ["r²SCAN+SOC single point with band energies, 4 runs (10 atoms, 150 k-points): from 10 s (bands at 16 k-points) to 33 s (bands at 253 k-points) on 16 vCPUs (AMD EPYC), summing to 78 s.", "BoltzTraP2, band interpolation and Boltzmann transport (10 atoms, 5 bands, 491 irreducible k-points): 20 s on 4 vCPUs (Intel Xeon).", "BoltzTraP2, band interpolation and search for valleys (10 atoms, 5 bands, 491 irreducible k-points): 18 s on 4 vCPUs (Intel Xeon).", "Together these used 23 vCPU-minutes."]}}